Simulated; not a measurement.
{"formula": "Sr2RhPd3Ge4", "space_group": "P-4m2", "property": "relaxed structure and formation energy", "method": {"name": "r²SCAN", "program": "dft", "known_error": "On alloys and other crystals with few anions or none in our tests, it missed measured formation enthalpies by 0.05 eV per atom and volumes by 1.5% on average. Its competing phases and elements may have used any of our builds. Put on one zero, their energies agreed within 0.13 meV per atom in nine of ten, but about one magnetic run in fifty ended in another state."}, "notes": ["A learned potential took the relaxation's first steps, and DFT finished it. No distortion of lower symmetry was looked for, except any that an order of spins or orbitals brings, so the crystal may be unstable against one.", "The hull is built from a list of measured and predicted phases of these elements, in the same method. Most of those were relaxed by a learned potential and then loosely by DFT, which in a few left the potential's cell as it was.", "In our tests the cohesive energies of 22 transition metals missed by 0.4 eV per atom on average, and a compound carries its elements' errors in proportion.", "The states at the Fermi level are averaged over about 0.1 eV.", "A label such as Pd1 counts that element's sites, in the structure's order.", "Our list of phases has no other structure of this formula, so none was compared."], "structure": {"cell": {"a": 4.305, "c": 10.513}, "sites": [["Sr", "2g", 0, 0.5, 0.2531], ["Rh", "1a", 0, 0, 0], ["Pd", "1b", 0.5, 0.5, 0], ["Pd", "2g", 0, 0.5, 0.6314], ["Ge", "1c", 0.5, 0.5, 0.5], ["Ge", "1d", 0, 0, 0.5], ["Ge", "2g", 0, 0.5, 0.8774]], "relaxed_in": "r²SCAN", "before_relaxation": {"source": "a calculated one from the Alexandria database", "space_group": "P-4m2", "cell": {"a": 4.314, "c": 10.674}, "sites": [["Sr", "2g", 0, 0.5, 0.2537], ["Rh", "1a", 0, 0, 0], ["Pd", "1b", 0.5, 0.5, 0], ["Pd", "2g", 0, 0.5, 0.6333], ["Ge", "1c", 0.5, 0.5, 0.5], ["Ge", "1d", 0, 0, 0.5], ["Ge", "2g", 0, 0.5, 0.875]]}}, "values": {"formation_energy_eV_per_atom": -0.719, "energy_above_hull_meV_per_atom": 42, "cohesive_energy_eV_per_atom": 4.4, "band_gap_eV": 0.0, "states_at_fermi_level_per_eV_per_atom": 0.55, "unenhanced_sommerfeld_coefficient_mJ_per_K2_per_mol_of_atoms": 1.29, "density_g_per_cm3": 7.57, "volume_Å3_per_atom": 19.48, "magnetic_order": "none", "dimensions_of_bonding": 3, "is_polar": false, "nearest_neighbours_Å": {"Pd–Ge": 2.51, "Rh–Ge": 2.51, "Sr–Pd": 3.28}, "neighbours": {"Sr": "6 Pd (4 at 3.28 and 2 at 3.42 Å), 8 Ge (4 at 3.34 and 4 at 3.37 Å) and 2 Rh at 3.42 Å [1 more Ge at 3.95 Å]", "Rh": "4 Ge at 2.51 Å, 4 Pd at 3.04 Å and 4 Sr at 3.42 Å", "Pd1": "4 Ge at 2.51 Å, 4 Rh at 3.04 Å and 4 Sr at 3.42 Å", "Pd2": "5 Ge (4 at 2.56 and 1 at 2.59 Å) and 4 Sr at 3.28 Å", "Ge1 and Ge2": "4 Pd at 2.56 Å, 4 Ge at 3.04 Å and 4 Sr at 3.37 Å [distorted cuboctahedron]", "Ge3": "2 Rh at 2.51 Å, 3 Pd (2 at 2.51 and 1 at 2.59 Å) and 4 Sr at 3.34 Å [1 more Sr at 3.95 Å]"}, "lowest_mixture_of_other_formulas": [{"formula": "SrPd2Ge2", "space_group": "I4/mmm", "share_of_atoms": 0.75, "formation_energy_eV_per_atom": -0.731, "structure_is_from": "the Materials Project"}, {"formula": "SrRh2Ge2", "space_group": "I4/mmm", "share_of_atoms": 0.25, "formation_energy_eV_per_atom": -0.85, "structure_is_from": "the Materials Project"}], "energy_above_that_mixture_meV_per_atom": 42}, "notes_on_the_results": {"notes": ["The formation energy is relative to fcc Sr (ferromagnetic in r²SCAN, unlike the real metal; the moments lower that metal by about 8 meV per Sr atom), fcc Rh, fcc Pd (ferromagnetic in r²SCAN, unlike the real metal; the moments lower that metal by about 10 meV per Pd atom) and diamond Ge.", "No lower state came from starting with parallel or opposed spins."]}, "run_times": {"relaxation_and_ground_state": ["The learned potential PET-MAD, first guess at the structure, which DFT may not use (10 atoms): 12 s on 4 vCPUs (Intel Xeon).", "r²SCAN single point, 9 runs (10 atoms): from 12 s (192 k-points, light settings) to 24 s (432 k-points) on 4 vCPUs (AMD EPYC), summing to 2.6 min.", "r²SCAN single point, 3 runs (20 atoms, spin-polarised, light settings): from 18 s (100 k-points) to 32 s (128 k-points) on 16 vCPUs (AMD EPYC), summing to 71 s.", "r²SCAN relaxation (10 atoms, 196 k-points, 6 steps): 35 s on 4 vCPUs (AMD EPYC).", "r²SCAN single point with band energies (10 atoms, 256 k-points, bands at 115 k-points): 13 s on 16 vCPUs (AMD EPYC).", "Together these used 36 vCPU-minutes."]}}